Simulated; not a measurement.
{"formula": "Ba6Si2Sb", "space_group": "Immm", "property": "magnetic moments under pressure", "method": {"name": "r²SCAN, from cells of slightly less and more volume with the shape and atoms relaxed, at 0 K", "program": "dft", "known_error": "In our tests of r²SCAN on three strongly magnetic metals, the net moment's fall with pressure was within 12% of the measured one in two of them, but three times too small in YFe₂, and in 29 crystals whose d ln m/d ln V was 1 or more, another meta-GGA found no magnetic order in half, and typically differed by a factor of two in the rest."}, "notes": ["The values leave out spin–orbit coupling."], "caution": "Some of these results are doubtful; see the notes after them.", "structure": {"cell": {"a": 10.869, "b": 11.484, "c": 11.855}, "sites": [["Ba", "8l", 0, 0.2903, 0.2244], ["Ba", "8m", 0.2021, 0, 0.1788], ["Ba", "8n", 0.2829, 0.3169, 0], ["Si", "4g", 0, 0.1093, 0], ["Si", "4i", 0, 0, 0.3965], ["Sb", "2b", 0, 0.5, 0.5], ["Sb", "2d", 0.5, 0, 0.5]], "relaxed_in": "r²SCAN", "starting_structure": "a calculated one from the Alexandria database"}, "values": {"log_moment_slope_with_log_volume": null, "hydrostatic_bulk_modulus_GPa": 18.8}, "ground_state": {"method": "r²SCAN", "program": "dft", "energy_above_hull_meV_per_atom": 59, "magnetic_order": "ferromagnetic", "kind_of_order_is_decided_in_this_method": false}, "notes_on_the_results": {"notes": ["With 2% less and more volume (steps of 0.02 in ln V), and the shape and atoms relaxed, in the same magnetic order, the pressure changes by +0.39 and −0.36 GPa, which is a bulk modulus of 18.8 GPa. Each 1% of volume changes a by 0.33%, b by 0.38% and c by 0.30%.", "The integral of the spin density's size, which is 0.09 μB per atom, changes by −0.20% when squeezed and by +1.12% when stretched. Those make no single slope, as where the spin state changes. The squeezed side alone gives a d ln m/d ln V of 0.10 and the stretched side 0.56, and neither counts as a result.", "Its elastic constants didn't settle whether the structure is mechanically stable, and these results are for it with its symmetry kept.", "The remaining notes are on the crystal's structure and ground state.", "The magnetic order is undecided, since a rougher run with opposed spins, which are slight within the atomic spheres, ended near or below parallel spins and wasn't followed up. DFT often gives a metal weak moments that the real one lacks, so this one's may not be real.", "In its magnetic order, a distortion shifts atoms by up to 0.03 Å, which is averaged out in the structure that is given."]}, "run_times": {"this_property": ["r²SCAN relaxation in a fixed cell, 7 runs (18 atoms, 5×5×5 k-mesh, spin-polarised): from 66 s (3 steps) to 6.8 min (4 steps) on 16 vCPUs, summing to 25 min."]}}